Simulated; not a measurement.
{"formula": "CrZrNbO6", "space_group": "P4_2nm", "property": "infrared spectrum", "method": {"name": "r²SCAN+U (U = 1 eV on Cr), from the harmonic vibrations at Γ and the Born charges, with those charges from Berry phases, and with the electronic permittivity in HSE06", "program": "dft", "known_error": "In our tests of r²SCAN on 200 measured infrared and Raman lines of 41 crystals, half of the frequencies were within 1.6% and nine in ten within 7%, soft ones worst, but no intensity was compared with a measurement; none of those tests was on a magnet."}, "notes": ["In our tests HSE06's electronic permittivity was 5% below the measured one in MnO, and 7 to 25% below PBEsol+U's in four oxides.", "By symmetry, the optical modes are 3B1 + 9B2, seen in Raman spectra alone; 8A1 + 14E, seen in both Raman and infrared spectra; and 3A2, seen in neither.", "Only a few kinds of bond are examined in naming a mode's motion, so it may also stretch others.", "The magnetic order has less symmetry than the atoms, and the modes are averaged over its domains, so any splitting that it causes is left out.", "The lines are at their harmonic, transverse frequencies. Stability away from Γ wasn't calculated. Intensities are areas, averaged over directions and for a mole of the formula as it's written. A relative one has the largest as 100, and is null where symmetry forbids the line. Brackets give the direction of the field that is absorbed. Only the main shares of the kinetic energy are given.", "The remaining notes are on the crystal's structure and ground state.", "In our tests on oxides, the gap in r²SCAN with a U missed measured ones by 0.5 eV on average, and was about as often too wide as too narrow.", "r²SCAN+U can choose the wrong magnetic order, or give one to a crystal that really has none."], "values": {"infrared_active_lines": 22, "strongest_line_cm-1": 266, "its_intensity_km_per_mol": 3436, "total_intensity_km_per_mol": 14507, "highest_polar_longitudinal_frequency_cm-1": 797, "lines": [{"frequency_cm-1": 45, "symmetry": "E (⊥ c)", "relative_intensity": 0, "raman_active": true, "kinetic_energy": "Zr 54%, Nb 42%"}, {"frequency_cm-1": 131, "symmetry": "B1", "relative_intensity": null, "raman_active": true, "kinetic_energy": "O 100%"}, {"frequency_cm-1": 157, "symmetry": "B2", "relative_intensity": null, "raman_active": true, "kinetic_energy": "Zr 46%, Nb 33%"}, {"frequency_cm-1": 157, "symmetry": "E (⊥ c)", "relative_intensity": 3, "raman_active": true, "kinetic_energy": "Cr 38%, Nb 23%, Zr 22%"}, {"frequency_cm-1": 200, "symmetry": "A2", "relative_intensity": null, "raman_active": false, "kinetic_energy": "O 100%"}, {"frequency_cm-1": 201, "symmetry": "E (⊥ c)", "relative_intensity": 29, "raman_active": true, "kinetic_energy": "Zr 50%, O 40%"}, {"frequency_cm-1": 236, "symmetry": "A2", "relative_intensity": null, "raman_active": false, "kinetic_energy": "O 100%"}, {"frequency_cm-1": 245, "symmetry": "E (⊥ c)", "relative_intensity": 52, "raman_active": true, "kinetic_energy": "Nb 55%, O 37%"}, {"frequency_cm-1": 266, "symmetry": "A1 (∥ c)", "relative_intensity": 100, "raman_active": true, "kinetic_energy": "O 49%, Zr 44%"}, {"frequency_cm-1": 268, "symmetry": "E (⊥ c)", "relative_intensity": 0, "raman_active": true, "kinetic_energy": "O 68%, Zr 17%"}, {"frequency_cm-1": 285, "symmetry": "B2", "relative_intensity": null, "raman_active": true, "kinetic_energy": "Nb 48%, Zr 29%, O 23%"}, {"frequency_cm-1": 297, "symmetry": "E (⊥ c)", "relative_intensity": 25, "raman_active": true, "kinetic_energy": "O 69%"}, {"frequency_cm-1": 319, "symmetry": "E (⊥ c)", "relative_intensity": 27, "raman_active": true, "kinetic_energy": "Cr 57%, O 41%"}, {"frequency_cm-1": 324, "symmetry": "B2", "relative_intensity": null, "raman_active": true, "kinetic_energy": "Cr 67%, O 19%"}, {"frequency_cm-1": 326, "symmetry": "A1 (∥ c)", "relative_intensity": 21, "raman_active": true, "kinetic_energy": "Nb 62%, Zr 26%"}, {"frequency_cm-1": 329, "symmetry": "B1", "relative_intensity": null, "raman_active": true, "kinetic_energy": "O 100%"}, {"frequency_cm-1": 335, "symmetry": "E (⊥ c)", "relative_intensity": 5, "raman_active": true, "kinetic_energy": "O 40%, Cr 35%"}, {"frequency_cm-1": 377, "symmetry": "A1 (∥ c)", "relative_intensity": 28, "raman_active": true, "kinetic_energy": "Cr 80%", "motion": "stretches Cr–O"}, {"frequency_cm-1": 380, "symmetry": "B1", "relative_intensity": null, "raman_active": true, "kinetic_energy": "O 100%"}, {"frequency_cm-1": 386, "symmetry": "E (⊥ c)", "relative_intensity": 2, "raman_active": true, "kinetic_energy": "O 92%"}, {"frequency_cm-1": 411, "symmetry": "A2", "relative_intensity": null, "raman_active": false, "kinetic_energy": "O 100%"}, {"frequency_cm-1": 423, "symmetry": "B2", "relative_intensity": null, "raman_active": true, "kinetic_energy": "O 93%", "motion": "stretches Cr–O"}, {"frequency_cm-1": 435, "symmetry": "E (⊥ c)", "relative_intensity": 3, "raman_active": true, "kinetic_energy": "O 91%", "motion": "stretches Nb–O"}, {"frequency_cm-1": 458, "symmetry": "E (⊥ c)", "relative_intensity": 39, "raman_active": true, "kinetic_energy": "O 89%", "motion": "stretches Cr–O"}, {"frequency_cm-1": 485, "symmetry": "E (⊥ c)", "relative_intensity": 4, "raman_active": true, "kinetic_energy": "O 94%", "motion": "stretches Cr–O"}, {"frequency_cm-1": 510, "symmetry": "A1 (∥ c)", "relative_intensity": 1, "raman_active": true, "kinetic_energy": "O 98%"}, {"frequency_cm-1": 514, "symmetry": "E (⊥ c)", "relative_intensity": 80, "raman_active": true, "kinetic_energy": "O 92%", "motion": "stretches Nb–O"}, {"frequency_cm-1": 516, "symmetry": "A1 (∥ c)", "relative_intensity": 0, "raman_active": true, "kinetic_energy": "O 99%"}, {"frequency_cm-1": 535, "symmetry": "E (⊥ c)", "relative_intensity": 0, "raman_active": true, "kinetic_energy": "O 97%", "motion": "stretches Nb–O and Cr–O"}, {"frequency_cm-1": 569, "symmetry": "B2", "relative_intensity": null, "raman_active": true, "kinetic_energy": "O 95%", "motion": "stretches Cr–O"}, {"frequency_cm-1": 585, "symmetry": "B2", "relative_intensity": null, "raman_active": true, "kinetic_energy": "O 100%", "motion": "stretches Nb–O"}, {"frequency_cm-1": 615, "symmetry": "A1 (∥ c)", "relative_intensity": 0, "raman_active": true, "kinetic_energy": "O 100%", "motion": "stretches Nb–O and Cr–O"}, {"frequency_cm-1": 664, "symmetry": "B2", "relative_intensity": null, "raman_active": true, "kinetic_energy": "O 82%", "motion": "stretches Cr–O"}, {"frequency_cm-1": 680, "symmetry": "A1 (∥ c)", "relative_intensity": 2, "raman_active": true, "kinetic_energy": "O 99%", "motion": "stretches Cr–O"}, {"frequency_cm-1": 723, "symmetry": "B2", "relative_intensity": null, "raman_active": true, "kinetic_energy": "O 83%", "motion": "stretches Nb–O"}, {"frequency_cm-1": 781, "symmetry": "A1 (∥ c)", "relative_intensity": 0, "raman_active": true, "kinetic_energy": "O 100%", "motion": "stretches Nb–O"}, {"frequency_cm-1": 811, "symmetry": "B2", "relative_intensity": null, "raman_active": true, "kinetic_energy": "O 99%", "motion": "stretches Nb–O"}]}, "structure": {"cell": {"a": 4.724, "c": 9.301}, "sites": [["Cr", "2a", 0, 0, 0], ["Zr", "2a", 0, 0, 0.3303], ["Nb", "2a", 0, 0, 0.6655], ["O", "4c", 0.1875, 0.1875, 0.8337], ["O", "4c", 0.1989, 0.1989, 0.5098], ["O", "4c", 0.2002, 0.2002, 0.1609]], "relaxed_in": "r²SCAN+U (U = 1 eV on Cr)", "starting_structure": "a calculated one from the Alexandria database"}, "ground_state": {"method": "r²SCAN+U", "program": "dft", "energy_above_hull_meV_per_atom": 40, "magnetic_order": "antiferromagnetic"}, "notes_on_the_results": {"notes": ["The Born charges, as means over directions and each element's atoms, are 3.66 for Cr, 6.07 for Zr, 7.33 for Nb and −2.84 for O. A line's dipole needn't follow from the mean Born charges, since their principal values run from 2.88 to 4.13 for Cr and from −4.77 to −1.20 for O."]}, "run_times": {"this_property": ["r²SCAN+U finite-difference Γ-point phonons with their ground state (36 atoms, 32 k-points, spin-polarised): 12 min on 16 vCPUs (AMD EPYC).", "r²SCAN+U single point with Berry-phase polarisation, 55 runs (36 atoms, 72 k-points, spin-polarised): 32 s to 2.5 min each on 16 vCPUs, summing to 61 min.", "HSE06 single point (36 atoms, 12 k-points, spin-polarised): 53 s on 16 vCPUs (AMD EPYC).", "HSE06 DFPT permittivity and Born charges with their ground state (36 atoms, 12 k-points, further k-points of its own for the field's response, spin-polarised): 11 min on 32 vCPUs (Intel Xeon).", "Together these used 26 vCPU-hours."]}}